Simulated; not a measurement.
{"formula": "NiPt5Te12", "space_group": "C2/m", "property": "orbital make-up of the electronic states", "method": {"name": "r²SCAN+rVV10, with Löwdin's projections of the states", "program": "our DFT code", "known_error": "In our tests on 61 crystals, our DFT code and VASP agreed within 0.05 eV on a centre and 1 point on a share nine times in ten, but another choice of orbitals often changes a share by 10 to 60% of itself, and typically moves a centre by 0.1 eV, or by 0.3 for an early metal's d and 0.7 for a metal's p."}, "notes": ["Our DFT code projects the states on free atoms' orbitals, made orthogonal by Löwdin's method, and our own script averages over energy, so counts and shares are approximate.", "A shell's centre is the mean energy of the middle 80% of its filled states, over all its element's atoms, and its marks are the means around their 10% and 90% points. Its count includes its share of the bonds, so a formally empty shell has one too.", "Energies are from the Fermi level, and states are counted down to −12 eV, or −17 for Te 5s and Te 5p. A shell may have gaps between its marks, so its centre is a mean and needn't be a level. Weight in a distant band can pull a mark far out, and the centre too.", "Densities of states are of both spins, and are converged to about 5%, except beside narrow peaks and in dips. Those at the Fermi level are averaged over about 0.1 eV, so beside a steep edge they take in its tail.", "The rest of the states lies in shells that aren't named, such as most elements' outer s, or in no orbital, as between the atoms. Most metals' empty p shells aren't projected on, so their neighbours' counts and shares take in part of that weight.", "These states are calculated without spin–orbit coupling, which would split Pt 5d and Te 5p."], "caution": "The crystal's structure or ground state is in some doubt; see the notes after the results.", "structure": {"cell": {"a": 6.877, "b": 11.907, "c": 11.574, "beta": 101.43}, "sites": [["Ni", "2a", 0, 0, 0], ["Pt", "2d", 0, 0.5, 0.5], ["Pt", "4g", 0, 0.3333, 0], ["Pt", "4h", 0, 0.1668, 0.5], ["Te", "4i", 0.1266, 0, 0.3782], ["Te", "4i", 0.2836, 0, 0.8806], ["Te", "8j", 0.1253, 0.3331, 0.3763], ["Te", "8j", 0.2016, 0.1619, 0.1195]], "relaxed_in": "r²SCAN+rVV10", "starting_structure": "a calculated one from the Alexandria database"}, "values": {"filled_shells": {"Ni 3d": {"electrons_per_atom": 8.8, "centre_eV": -2.62, "lower_mark_eV": -4.0, "upper_mark_eV": -1.6}, "Pt 5d": {"electrons_per_atom": 8.8, "centre_eV": -4.36, "lower_mark_eV": -6.0, "upper_mark_eV": -2.5}, "Te 5s": {"electrons_per_atom": 1.9, "centre_eV": -11.91, "lower_mark_eV": -13.2, "upper_mark_eV": -7.1}, "Te 5p": {"electrons_per_atom": 4.1, "centre_eV": -3.67, "lower_mark_eV": -6.3, "upper_mark_eV": -1.1}}, "states_at_the_fermi_level_per_eV_per_atom": 0.31, "mean_states_per_eV_per_atom_in_ranges_from_the_fermi_level": {"−1.5 to 0 eV": 0.37, "−0.3 to 0 eV": 0.24, "0 to 0.3 eV": 0.42, "0 to 1.5 eV": 0.62}, "shares_at_the_fermi_level_percent": {"Te 5p": 66, "Pt 5d": 14, "Ni 3d": 13, "Te 5s": 3, "the rest": 4}, "states_at_the_fermi_level_per_eV_per_atom_of_its_element": {"Ni 3d": 0.7, "Pt 5d": 0.15, "Te 5s": 0.015, "Te 5p": 0.3}}, "ground_state": {"method": "r²SCAN+rVV10", "program": "our DFT code", "energy_above_hull_meV_per_atom": 15, "magnetic_order": "antiferromagnetic", "kind_of_order_is_decided_in_this_method": false}, "notes_on_the_results": {"notes": ["Within 1.5 eV of the Fermi level the density of states, per eV and atom and averaged over about 0.1 eV, is highest (0.89) at +1.40 eV. Within 1.5 eV of the Fermi level it is lowest (0.20) at −0.30 eV.", "The remaining notes are on the crystal's structure and ground state.", "The magnetic order is undecided, since the lowest states are too close to rank with confidence. DFT often gives a metal weak moments that the real one lacks, so this one's may not be real."]}, "run_times": {"this_property": ["Our DFT code, r²SCAN+rVV10 single point with density of states (36 atoms, 108 k-points, 363-point k-mesh for the density of states, spin-polarised): 8.8 min on 16 vCPUs (AMD EPYC)."]}}